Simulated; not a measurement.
{"film": "amorphous In–Ga–Zn oxide (In:Ga:Zn = 2:1:1)", "defect": "an oxygen vacancy", "series": "Oxygen vacancies in amorphous In–Ga–Zn oxide (In:Ga:Zn = 2:1:1), from site to site", "method": "Plane-wave PAW DFT in our DFT code, at the one k-point (¼, ¼, ¼) and at the film's own fixed lattice. r²SCAN found the structures, with the middle of a smooth cutoff at 330 eV in the searches and then at 540 eV. HSE06, DD-PBE0 and HISS are single points at those structures, at 510 eV. DD-PBE0 has 1/ε∞ = 0.267 of exact exchange, by the film's calculated ε∞, and HISS is a double range-separated hybrid. An even number of electrons was relaxed without spin, and then tested for a lower magnetic state in r²SCAN, but in the hybrids only at saddles with a narrow gap. \"HSE06, relaxed\" is no single point, but has each structure converged again in HSE06. At each charge DFT relaxed starting structures about the site, and for a full shell that stayed there a learned potential proposed more. The lowest form at the site was taken, which needn't be the lowest in the cell. Where hops were searched, it then settled, step by step, into any lower minimum that it reaches with its electrons kept, either over less than 0.2 eV or, if that minimum is no hop away, by a way no higher than its lowest hop. Values are for the settled form unless they say otherwise. A vacancy lies at that O site of the perfect film which is left over when all O are matched to those by the least movement, so it can move while trapped electrons stay on some of the same metals. An ionised one often settles at another site, and its main level then includes that move. Annealing, which wasn't done, would let an ionised one find lower sites and the glass close up further about it, and so raise its levels. A formation energy has the Fermi level at the conduction edge, counts O from ½O₂ and H from ½H₂ at rest, and has Kumagai and Oba's correction for a charge's images. A level (q/q′) is the Fermi level at which those charges tie. Levels are counted from the same method's conduction edge in the perfect cell, with its atoms at rest, so a negative one is in the gap and a positive one in the band. That edge is at Γ, from a 2×2×2 mesh. Electrons that spread over more than a quarter of the atoms are the band's, and give no value. Atoms' shares and charges, lengths and harmonic wavenumbers are r²SCAN's. A free energy adds the ideal gas and three modes for each atom that comes or goes, and no other change in the film's vibrations or edges. To see whether the glass itself had relaxed, each full shell's form was undone, with any missing O put back in the best of up to 25 holes. A form one hop away wasn't, and may include such a gain. It's the end of one of the lowest few hops, and others may end lower. In, Ga and Zn count as bonded to O within 2.65, 2.35 and 2.5 Å, and to H within 2.45, 2.2 and 2.25. A bond to O is broken or made if it passes that by 0.15 Å on both sides. Coordinates are in Å from the O, the vacant site, the H or the middle of two H.", "film's_making": "The film is modelled by 8 cubic, periodic and stoichiometric cells of 171 atoms, with no surface and no hydrogen of their own. A learned potential cooled each from a melt, at 10 K/ps from 1,900 to 700 K, at no pressure. r²SCAN relaxed the cells to zero pressure, though a cube keeps a shear stress of about 1 GPa, and aged them: it put a vacancy (neutral, and +2) or a proton at each O, or a hydride beside each metal atom, relaxed, undid that and relaxed again, and kept any form that was over 0.04 eV lower with no O–O or metal–metal bond. A wider search can still find lower ones. A sputtered or ALD film isn't made so, and its structure may differ.", "known_errors": "At 34 sites r²SCAN's search was repeated with twice the effort and another seed. Of their 60 forms, 49 kept their energy within 0.05 eV. Seven came out lower, by up to 0.4 eV (about 30% of r²SCAN's gap), and four higher, by up to 0.75. Forms in five compositions were relaxed again in cells eight times as large, in r²SCAN at the lower cutoff and with no new search. Some bare vacancies then gave their electrons to the band, and fell by 0.4 to 1.5 eV (30% of r²SCAN's gap or more), so the small cell can hold forms that a film wouldn't. They were all three neutral ones whose filled level lay within 0.3 eV of the conduction edge, three of 13 from there to 0.7, and seven of nine at +1 within 0.6, but none of 13 deeper forms. With electrons kept at the defect, 39 levels moved by 0.05 eV (root mean square; 4% of that gap), and 81 formation energies by 0.06, but 20 others, in which more than five atoms move over 0.5 Å, by 0.18 (15%). At the same structures, 16 r²SCAN levels differed in VASP by 0.04 eV, and 40 formation energies by 0.07 (root mean squares; 3 and 5% of the gap). From each method's conduction edge, 29 levels lay on average 0.57 eV higher in r²SCAN than in the RPA with G₀W₀'s edge, and 0.40 higher in HSE06 (19 and 14% of G₀W₀'s gap). DD-PBE0's and HISS's differed from the RPA's by 2 and 5% of it (root mean squares), though their gaps are 17% wider. Where the ionised vacancy barely stays at its site, how far it settles depends on the search. ", "lab_check": "We found no measured thermodynamic level or formation energy of this defect in an amorphous film, so those and their trends with composition are unchecked. In crystalline ZnO, each method makes the vacancy deep, with no stable +1 charge, as is observed. Its filled level's depth there was 32% (1.0 eV) less than its absorption peak's energy in HSE06, which misses our bar of 0.8 eV, and 9 to 11% less in DD-PBE0 and HISS. With no bar set, 53 neutral vacancies' filled levels in amorphous InGaZnO₄ were compared with the mean optical depths of states in two sorts of transistor, which were put down to vacancies only by comparison with DFT. On average HSE06's were 17 and 31% too shallow, DD-PBE0's 36 and 13% too deep, and HISS's within 15%. HSE06's gap of amorphous InGaZnO₄ is 21% under measured ones, and DD-PBE0's and HISS's are 8 to 9% over.", "cell": {"atoms": "In36 Ga18 Zn18 O99", "side_Å": 13.01, "film's_density_g/cm³": 6.1}, "site": "cell 2, site 107 (In3Zn), an O that was chosen at random, apart from its cell's others", "that_O_in_the_perfect_film": {"its_metals_(and_how_many_O_each_has)": "Zn at 1.94 Å (4 O), In at 2.12 Å (6 O), In at 2.14 Å (6 O), In at 2.19 Å (6 O)", "Bader_charge_e": -1.28, "electron's_potential_energy_over_the_mean_at_O_eV": -0.26, "atoms_within_3.5_Å_xyz": "O 0.00 0.00 0.00; Zn 0.73 -0.62 -1.68; In -0.29 -1.82 1.04; In -2.01 0.74 -0.01; In 1.45 0.92 1.37; O -1.97 -0.73 1.86; O 0.81 -0.78 2.59; O 0.60 -2.49 -1.27; O -1.92 0.35 -2.22; O -0.08 2.20 2.00; O 1.79 2.41 -0.06; O 2.72 0.12 -1.48; O -1.81 2.84 -0.33; O 0.71 0.18 -3.40"}, "cell's_gap_eV": {"r²SCAN": 1.25, "HSE06": 2.3, "DD-PBE0": 3.16, "HISS": 3.23, "HSE06, relaxed": 2.42}, "calculated_static_permittivity_in_the_correction": 13.8, "charges": [{"charge": "+2", "starting_structures": "24, of which 2 went to another place or bonding", "film's_change": {"furthest_move": "Ga by 1.12 Å", "move_over_0.5_Å": "1 Ga, 1 Zn, 1 In and 2 O", "bonds_broken": "3 In–O and 1 Ga–O", "bonds_made": "2 Ga–O and 1 Zn–O"}, "atoms_within_3.5_Å_xyz": "In -0.28 -1.96 1.00; In 1.78 0.85 1.02; O -1.87 -0.59 1.40; In -2.27 0.81 -0.22; O 0.89 -0.73 2.24; O 2.42 -0.23 -1.22; O 0.11 1.95 1.91; O 0.45 -2.50 -1.07; O 1.50 2.34 -0.41; Zn 1.02 -1.28 -2.36; O -1.82 0.22 -2.23; O -1.87 2.83 -0.36", "formation_energy_eV": {"r²SCAN": 3.76, "HSE06": 3.9, "DD-PBE0": 4.69, "HISS": 5.08, "HSE06, relaxed": 3.99}, "of_which_the_images'_correction_in_r²SCAN_eV": 0.42, "a_lower_form_one_hop_away": {"hop": "the vacancy moves", "barrier_in_r²SCAN_eV": 0.77, "formation_energy_eV": {"r²SCAN": 1.73, "HSE06": 1.78, "DD-PBE0": 2.53, "HISS": 2.64, "HSE06, relaxed": 1.89}}}, {"charge": "+1", "starting_structures": "4, of which 3 gave electrons to the conduction band", "trapped_electrons": {"of_the_highest_filled_level": "In with 5 O has 13% (and gains 0.27 e), Zn with 3 O has 9% (and gains 0.13 e), In with 5 O has 8% (and gains 0.15 e)", "closest_of_those_metals": "In–Zn at 3.11 Å, against 3.15 in the perfect film"}, "film's_change": {"furthest_move": "O by 0.33 Å"}, "trapped_electrons'_Kohn–Sham_level_eV": {"r²SCAN": -0.38, "HSE06": -0.8, "DD-PBE0": -1.54, "HISS": -1.23, "HSE06, relaxed": -0.92}, "formation_energy_eV": {"r²SCAN": 4.19, "HSE06": 4.23, "DD-PBE0": 4.66, "HISS": 5.15, "HSE06, relaxed": 4.27}, "of_which_the_images'_correction_in_r²SCAN_eV": 0.13}, {"charge": "0", "starting_structures": "32", "trapped_electrons": {"of_the_highest_filled_level": "In with 4 O has 14% (and gains 0.60 e), Zn with 3 O has 13% (and gains 0.31 e), In with 5 O has 6% (and gains 0.20 e)", "closest_of_those_metals": "In–Zn at 2.65 Å, against 3.15 in the perfect film"}, "film's_change": {"furthest_move": "Ga by 0.98 Å", "move_over_0.5_Å": "1 Ga and 1 O", "bonds_broken": "1 In–O and 1 Ga–O", "bonds_made": "1 Ga–O"}, "atoms_within_3.5_Å_xyz": "Zn 0.70 -0.71 -1.49; In -0.19 -1.66 0.83; In -2.03 0.68 0.02; In 1.67 0.82 1.15; O -1.91 -0.67 1.83; O 0.86 -0.74 2.50; O 1.51 2.29 -0.32; O 0.00 1.96 1.96; O 2.62 -0.20 -1.28; O -1.93 0.32 -2.17; O 0.69 -2.66 -1.51; O 0.69 0.09 -3.24; O -1.87 2.77 -0.31", "trapped_electrons'_Kohn–Sham_level_eV": {"r²SCAN": -0.54, "HSE06": -1.08, "DD-PBE0": -1.85, "HISS": -1.57, "HSE06, relaxed": -1.18}, "formation_energy_eV": {"r²SCAN": 3.88, "HSE06": 3.63, "DD-PBE0": 3.69, "HISS": 4.12, "HSE06, relaxed": 3.62}}], "level_(+2/0)_from_the_conduction_edge_eV": {"r²SCAN": 0.06, "HSE06": -0.14, "DD-PBE0": -0.5, "HISS": -0.48, "HSE06, relaxed": -0.18}, "that_level_with_the_lower_forms_one_hop_away_eV": {"r²SCAN": 1.08, "HSE06": 0.92, "DD-PBE0": 0.58, "HISS": 0.74, "HSE06, relaxed": 0.87}, "stable_charge_at_the_conduction_edge,_before_any_hop": {"r²SCAN": "+2", "HSE06": "0", "DD-PBE0": "0", "HISS": "0", "HSE06, relaxed": "0"}, "those_methods_agree_on_it": false, "levels_with_every_charge_at_the_chosen_site_eV": {"(+2/+1)": {"r²SCAN": 0.43, "HSE06": 0.33, "DD-PBE0": -0.02, "HISS": 0.07, "HSE06, relaxed": 0.28}, "(+1/0)": {"r²SCAN": -0.31, "HSE06": -0.6, "DD-PBE0": -0.98, "HISS": -1.03, "HSE06, relaxed": -0.64}}, "correlation_energy_U_there,_the_second_electron's_level_less_the_first's_eV": {"r²SCAN": -0.73, "HSE06": -0.93, "DD-PBE0": -0.95, "HISS": -1.09, "HSE06, relaxed": -0.92}, "notes": ["At charge +2, the film doesn't go back once the defect is undone, but in r²SCAN stays 0.09 eV over where it began.", "At charge +1, in r²SCAN, the highest filled level lies over the conduction edge or within 0.6 eV of it, so in a larger cell the band may take its electrons.", "At charge 0, the film doesn't go back once the defect is undone, but in r²SCAN stays 0.09 eV over where it began.", "In HSE06, DD-PBE0, HISS and relaxed HSE06, the other charge is the stable one after that hop."], "note_on_the_runs": "A run of rough relaxations has up to four, with the time of all and the steps of the longest.", "run_times": ["rough r²SCAN relaxations of a search, in our DFT code, 36 runs (170 to 171 atoms): 37 to 836 s each on 8 vCPUs (AMD EPYC, Intel Xeon).", "relaxations with a learned potential, and not DFT, 2 runs (170 atoms): 6 s each on one shared H100.", "r²SCAN relaxation and single point, in our DFT code, 6 runs (170 to 171 atoms): 235 to 916 s each on 8 vCPUs (AMD EPYC, Intel Xeon).", "single points in HSE06, DD-PBE0, HISS, with the search for lower states, in our DFT code, 2 runs (170 atoms): 45 to 56 s each on one H200.", "HSE06 relaxation and single point, in our DFT code, 3 runs (170 to 171 atoms): 21 to 30 s each on one H200.", "rough r²SCAN relaxations of a search, in our DFT code (170 atoms): 181 s on 4 vCPUs (AMD EPYC).", "single points in HSE06, DD-PBE0, HISS, with the search for lower states, in our DFT code, 2 runs (170 to 171 atoms): 49 to 186 s each on one H100.", "HSE06 relaxation and single point, in our DFT code (170 atoms): 74 s on one H100.", "the molecule O₂ in each method, in our DFT code (2 atoms): 291 s on 8 vCPUs (AMD EPYC).", "r²SCAN force constants by finite differences, in our DFT code (171 atoms): 286 s on 8 vCPUs (AMD EPYC).", "single points in r²SCAN, HSE06, DD-PBE0, HISS, with the search for lower states, in our DFT code (171 atoms): 126 s on one H200.", "single points in HSE06, with the search for lower states, in our DFT code (171 atoms): 46 s on one H200."]}